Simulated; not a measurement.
{"formula": "Sr(XeF2)3(PF6)2", "space_group": "C2/m", "property": "effective masses", "method": {"name": "r²SCAN+rVV10 without spin–orbit coupling or phonons, as the bare bands' conductivity masses, averaged over each edge's carriers at 300 K", "program": "The DFT code and BoltzTraP2 26.3.1"}, "notes": ["The layers lie in the ab plane.", "A carrier's mass is the harmonic mean over directions.", "The distance to the next band is the least at one k-point, among the states within 0.1 eV of the edge.", "A density-of-states mass gives the effective density of states at 300 K, and can lie under the conductivity mass where a band isn't parabolic.", "Spin–orbit coupling on its heavy atoms can change the masses markedly.", "Values are capped at 50 mₑ. A heavier mass is only rough, and the interpolation's noise can make it far too light.", "Coordinates of k are in the reciprocal axes of the conventional cell.", "The remaining notes are on the crystal's structure and ground state.", "The gap of a halide in r²SCAN+rVV10 is typically 25 to 35% too narrow, by our tests.", "With spin–orbit coupling a gap in r²SCAN+rVV10 is usually too narrow, so it needn't be nearer the real one than the gap without."], "caution": "Some of these results are doubtful; see the notes after them.", "structure": {"cell": {"a": 12.171, "b": 11.883, "c": 10.512, "beta": 99.41}, "sites": [["Sr", "4i", 0.2153, 0, 0.7217], ["P", "4e", 0.25, 0.25, 0], ["P", "4i", 0.2958, 0, 0.4048], ["Xe", "2a", 0, 0, 0], ["Xe", "2b", 0, 0.5, 0], ["Xe", "8j", 0.0551, 0.2381, 0.3324], ["F", "4i", 0.0357, 0, 0.8192], ["F", "4i", 0.1826, 0, 0.4769], ["F", "4i", 0.2147, 0, 0.2686], ["F", "4i", 0.3694, 0, 0.55], ["F", "4i", 0.4047, 0, 0.3396], ["F", "4i", 0.4183, 0, 0.8182], ["F", "8j", 0.08, 0.1508, 0.6335], ["F", "8j", 0.132, 0.2389, 0.0496], ["F", "8j", 0.1888, 0.3088, 0.8713], ["F", "8j", 0.1917, 0.32, 0.304], ["F", "8j", 0.2049, 0.3648, 0.5908], ["F", "8j", 0.2304, 0.1252, 0.9301]], "relaxed_in": "r²SCAN+rVV10", "starting_structure": "a measured one from the Crystallography Open Database"}, "values": {"electron_mass_mₑ": 3.9, "electron_masses_by_direction_mₑ": {"at 8° from a": 2.7, "along b": 4.8, "at 8° from the normal to the ab plane": 5.3}, "electron_mass_within_layers_mₑ": 3.5, "electron_density_of_states_mass_mₑ": 2.9, "effective_density_of_conduction_states_at_300_K_per_cm3": 1.2e+20, "conduction_bottom_at": "zone-boundary point k = (1, 0, −0.5)", "distance_to_the_next_conduction_band_eV": 0.16, "hole_mass_mₑ": "over 50", "hole_masses_by_direction_mₑ": {"at 4° from a": 34, "at 4° from the normal to the ab plane": "over 50", "along b": "over 50"}, "hole_mass_within_layers_mₑ": 48, "hole_density_of_states_mass_mₑ": 21, "effective_density_of_valence_states_at_300_K_per_cm3": 2.4e+21, "valence_top_at": "zone-boundary point k = (1, 0, 0)", "distance_to_the_next_valence_band_eV": 0.0}, "ground_state": {"method": "r²SCAN+rVV10", "program": "dft", "energy_above_hull_meV_per_atom": 0, "magnetic_order": "none"}, "notes_on_the_results": {"notes": ["Holes, whose edge lies at the zone-boundary point k = (1, 0, 0): 34.4 mₑ at 4° from a, 67 at 4° from the normal to the ab plane and 81 along b, with a harmonic mean of 53. Within the layers the mass runs from 34.5 mₑ along a to 81 along b, with a harmonic mean of 48.3, or 40.8 with the heavier counted as 50. Their density-of-states mass, with all bands and valleys, is 21.2 mₑ. At the edge's own wavevector, the next band lies 0.05 eV lower. Among the states within 0.1 eV of the edge, that vertical distance falls to zero.", "The remaining notes are on the crystal's structure and ground state.", "The ground state's band edges weren't searched for again with spin–orbit coupling, so its gap with that may be too wide."], "on_the_method": {"known_error": "We have no test on bands as narrow as its electrons' and holes', whose masses depend strongly on the functional, and whose real carriers often hop as small polarons."}}, "run_times": {"this_property": ["r²SCAN+rVV10 single point with band energies, 5 runs (48 atoms, 18 k-points): from 30 s (bands at 13 k-points) to 3.7 min (bands at 320 k-points) on 16 vCPUs (Intel Xeon), summing to 9.5 min.", "BoltzTraP2, band interpolation and Boltzmann transport (48 atoms, 22 bands, 155 irreducible k-points): 5 s on 4 vCPUs (AMD EPYC).", "Together these used 2.5 vCPU-hours."]}}